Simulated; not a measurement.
{"formula": "TiSnO3", "space_group": "R-3", "property": "relaxed structure and formation energy", "method": {"name": "r²SCAN+rVV10", "program": "dft", "known_error": "On layered crystals in our tests, it missed measured formation enthalpies by 0.08 eV per atom and volumes by 1.9% on average. Its competing phases and elements may have used one too. Put on one zero, their energies agreed within 0.13 meV per atom in nine of ten, but about one magnetic run in fifty ended in another state."}, "notes": ["A learned potential took the relaxation's first steps, and DFT finished it. No distortion of lower symmetry was looked for, except any that an order of spins or orbitals brings, so the crystal may be unstable against one.", "The values with spin–orbit coupling rest on a further run, with no atom moved. All the others leave it out.", "The hull is built from a list of measured and predicted phases of these elements, in the same method. Most of those were relaxed by a learned potential and then loosely by DFT, which in a few left the potential's cell as it was.", "In our tests the cohesive energies of 22 transition metals missed by 0.4 eV per atom on average, and a compound carries its elements' errors in proportion.", "The relaxed crystal is itself among the listed phases, one from the Materials Project.", "The gap in r²SCAN+rVV10 is typically 20 to 30% too narrow, by our tests."], "values": {"formation_energy_eV_per_atom": -2.587, "energy_above_hull_meV_per_atom": 27, "cohesive_energy_eV_per_atom": 5.97, "band_gap_eV": 1.23, "gap_is_direct": false, "least_direct_gap_eV": 1.61, "density_g_per_cm3": 4.69, "volume_Å3_per_atom": 15.19, "magnetic_order": "none", "formation_energy_with_spin_orbit_eV_per_atom": -2.582, "band_gap_with_spin_orbit_eV": 1.22, "least_direct_gap_with_spin_orbit_eV": 1.57, "dimensions_of_bonding": 2, "is_polar": false, "nearest_neighbours_Å": {"Ti–O": 1.92, "Sn–O": 2.12}, "neighbours": {"Ti": "6 O (3 at 1.92 and 3 at 1.99 Å) [TiO₆ octahedron, angles 83 to 96°]", "Sn": "3 O at 2.12 Å [SnO₃ trigonal pyramid]", "O": "2 Ti at 1.92 and 1.99 Å and 1 Sn at 2.12 Å"}, "shortest_distances_of_other_pairs_Å": {"Ti–Ti": 2.93, "Ti–Sn": 3.61, "Sn–Sn": 3.81}, "lowest_mixture_of_other_formulas": [{"formula": "TiO2", "space_group": "Pbcn", "share_of_atoms": 0.6, "formation_energy_eV_per_atom": -3.38, "structure_is_from": "the Materials Project"}, {"formula": "SnO2", "space_group": "P4_2/mnm", "share_of_atoms": 0.3, "formation_energy_eV_per_atom": -1.953, "structure_is_from": "the Materials Project"}, {"formula": "Sn", "share_of_atoms": 0.1}], "energy_above_that_mixture_meV_per_atom": 27}, "measured": ["Measured: band gap 1.82 eV (powder, diffuse reflectance)."], "structure": {"cell": {"a": 5.061, "c": 20.541}, "sites": [["Ti", "6c", 0, 0, 0.1701], ["Sn", "6c", 0, 0, 0.393], ["O", "18f", 0.0012, 0.3554, 0.5519]], "relaxed_in": "r²SCAN+rVV10", "before_relaxation": {"source": "a calculated one from the Materials Project", "space_group": "R-3", "cell": {"a": 5.084, "c": 21.015}, "sites": [["Ti", "6c", 0, 0, 0.1686], ["Sn", "6c", 0, 0, 0.3952], ["O", "18f", 0.0008, 0.3554, 0.5508]]}}, "notes_on_the_results": {"notes": ["Through its 6 O, Ti shares edges with 3 Ti, and corners with 6 Sn. Through its 3 O, Sn shares corners with 6 Ti.", "The strongest bonds, judged by their lengths, form layers, and the shortest contact between those is Sn–Sn at 3.81 Å.", "The formation energy is relative to ω-Ti (lower in r²SCAN+rVV10 than its usual form), grey Sn and O₂ molecules.", "The TiO₂ in the mixture lies 9 meV per atom below its usual form, which is in space group P4_2/mnm (COD 9001681).", "Another structure of this formula, one built by analogy with a form of PbTiO₃, in space group I4/m, lies 28 meV per atom above the crystal.", "No lower state came from starting with parallel or opposed spins.", "The band gap is indirect, from Γ to a point near k = (0.44, 0.05, 0.03). The least direct gap lies at Γ. Here k is in the reciprocal axes of the conventional cell."]}, "run_times": {"relaxation_and_ground_state": ["r²SCAN+rVV10 single point, 4 runs (10 atoms): from 4 s (49 k-points, light settings) to 11 s (49 k-points, spin-polarised, light settings) on 4 vCPUs, summing to 30 s.", "r²SCAN+rVV10 relaxation, 2 runs (10 atoms): 6 s (256 k-points, 2 steps) and 8 s (81 k-points, 8 steps) on 16 vCPUs (AMD EPYC).", "r²SCAN+rVV10 single point with band energies, 3 runs (10 atoms, 81 k-points): from 6 s (bands at 15 k-points) to 8 s (bands at 33 k-points) on 4 vCPUs (AMD EPYC), summing to 22 s.", "r²SCAN+rVV10+SOC single point with band energies (10 atoms, 49 k-points, bands at 11 k-points): 6 s on 16 vCPUs (AMD EPYC).", "Together these used 8.8 vCPU-minutes."]}}